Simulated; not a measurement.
{"formula": "Mg2IrSi", "space_group": "P6_3/mmc", "property": "orbital make-up of the electronic states", "method": {"name": "r²SCAN, with Löwdin's projections of the states", "program": "our DFT code", "known_error": "In our tests on 61 crystals, our DFT code and VASP agreed within 0.05 eV on a centre and 1 point on a share nine times in ten, but another choice of orbitals often changes a share by 10 to 60% of itself, and typically moves a centre by 0.1 eV, or by 0.3 for an early metal's d and 0.7 for a metal's p."}, "notes": ["Our DFT code projects the states on free atoms' orbitals, made orthogonal by Löwdin's method, and our own script averages over energy, so counts and shares are approximate.", "A shell's centre is the mean energy of the middle 80% of its filled states, over all its element's atoms, and its marks are the means around their 10% and 90% points. Its count includes its share of the bonds, so a formally empty shell has one too.", "Energies are from the Fermi level, and states are counted down to −12 eV, or −17 for Si 3p. A shell may have gaps between its marks, so its centre is a mean and needn't be a level. Weight in a distant band can pull a mark far out, and the centre too.", "Densities of states are of both spins, and are converged to about 5%, except beside narrow peaks and in dips. Those at the Fermi level are averaged over about 0.1 eV, so beside a steep edge they take in its tail.", "The rest of the states lies in shells that aren't named, such as most elements' outer s, or in no orbital, as between the atoms. Most metals' empty p shells aren't projected on, so their neighbours' counts and shares take in part of that weight.", "These states are calculated without spin–orbit coupling, which would split Ir 5d."], "values": {"filled_shells": {"Ir 5d": {"electrons_per_atom": 8.4, "centre_eV": -3.13, "lower_mark_eV": -5.1, "upper_mark_eV": -1.4}, "Si 3p": {"electrons_per_atom": 3.4, "centre_eV": -3.75, "lower_mark_eV": -6.0, "upper_mark_eV": -0.7}}, "states_at_the_fermi_level_per_eV_per_atom": 0.18, "mean_states_per_eV_per_atom_in_ranges_from_the_fermi_level": {"−1.5 to 0 eV": 0.46, "−0.3 to 0 eV": 0.26, "0 to 0.3 eV": 0.16, "0 to 1.5 eV": 0.15}, "shares_at_the_fermi_level_percent": {"Si 3p": 39, "Ir 5d": 32, "the rest": 29}, "states_at_the_fermi_level_per_eV_per_atom_of_its_element": {"Ir 5d": 0.23, "Si 3p": 0.27}}, "structure": {"cell": {"a": 4.167, "c": 8.835}, "sites": [["Mg", "4f", "1/3", "2/3", 0.584], ["Ir", "2c", "1/3", "2/3", 0.25], ["Si", "2b", 0, 0, 0.25]], "relaxed_in": "r²SCAN", "starting_structure": "a calculated one from the Open Quantum Materials Database"}, "ground_state": {"method": "r²SCAN", "program": "our DFT code", "energy_above_hull_meV_per_atom": 0, "magnetic_order": "none"}, "notes_on_the_results": {"notes": ["Within 1.5 eV of the Fermi level the density of states, per eV and atom and averaged over about 0.1 eV, is highest (0.57) at −1.25 eV. It stays above half of that from −1.83 to −0.18 eV, which reaches beyond those 1.5 eV. Within 1.5 eV of the Fermi level it is lowest (0.12) at +0.70 eV."]}, "run_times": {"this_property": ["Our DFT code, r²SCAN single point with density of states (8 atoms, 400 k-points, 2,592-point k-mesh for the density of states): 22 s on 4 vCPUs (AMD EPYC)."]}}